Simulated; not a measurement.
{"film": "amorphous In–Ga–Zn oxide (In:Ga:Zn = 3:2:1)", "defect": "one H in an oxygen vacancy", "method": "Plane-wave PAW DFT in VASP 6.6.1, with the potentials In_d, Ga_d_GW, Zn, O and H, at 450 eV, in a periodic amorphous cell of about 72 metal atoms, made self-consistent at the one k-point (¼, ¼, ¼). Each run begins with a rough one in PBEsol, which in a charged cell gives a BRMIX warning, as it starts from neutral atoms. Every run is a single point at a structure that r²SCAN relaxed in our DFT code, in a cell that a learned potential had quenched. A defect's structure is a minimum from a search about one site. It needn't be the lowest there, nor its charge the stable one. The cell has one defect for about 100 O, and a uniform background cancels any charge. Its O are matched to the perfect film's by the least movement, which also names any vacant site, and a distance from the defect is from the nearest of that site and its H. r²SCAN and LAK are meta-GGAs, and HSE06 is a screened hybrid. A quadrupole coupling, as NMR sees it, is C_Q = eQV_zz/h, where V_zz is the largest principal value in size of the electric field gradient at the nucleus, with the atoms at rest and no spin. η is that tensor's asymmetry, from 0 to 1, and near 1 the sign of C_Q means little. Q is 2.85783 for ²H, −25.58 for ¹⁷O, 772 for ¹¹⁵In, 107 for ⁷¹Ga and 122 for ⁶⁷Zn, in mb (Pyykkö, Mol. Phys. 116, 1328, 2018), the last good to 8%. The cores are frozen, so their polarisation is left out. The atoms described are any H, any hydroxyl's O, the nearest metal to any H on metal and, where electrons are trapped, the nearby metal or pair of metals whose spheres gain most s electrons in r²SCAN. Beside an H, those must also match the metals that hold the electrons in our DFT code. If that leaves no O or no metal, the most changed one is added, which is that within 4 Å whose 1s level the defect moves most, up or down. In, Ga and Zn count as bonded to O within 2.65, 2.35 and 2.5 Å, and to H within 2.45, 2.2 and 2.25, and H to O within 1.3.", "film's_making": "The film is modelled by 8 cubic, periodic and stoichiometric cells of 174 atoms, with no surface and no hydrogen of their own. A learned potential cooled each from a melt, at 10 K/ps from 1,900 to 700 K, at no pressure. r²SCAN relaxed the cells to zero pressure, though a cube keeps a shear stress of about 1 GPa, and aged them: it put a vacancy (neutral, and +2) or a proton at each O, or a hydride beside each metal atom, relaxed, undid that and relaxed again, and kept any form that was over 0.04 eV lower with no O–O or metal–metal bond. A wider search can still find lower ones. A sputtered or ALD film isn't made so, and its structure may differ.", "known_errors": "Against PySCF's r²SCAN with all electrons in 11 small molecules, the gradients at In, Ga and Zn were on average 10 to 12% too small with the usual potentials, and 2 to 4% with semicore ones, which free the next s and p shells. With either they were about 4% too small at O, and 3% too large at H. In four cells of amorphous InGaZnO₄, semicore potentials raised In's by 10%, Ga's by 9% and Zn's by 4%. No value here is corrected for that. In five defects' cells with the usual potentials, a cutoff of 600 eV or four k-points moved an element's in r²SCAN by under 1% on average. No larger cell was tried, and no second code has repeated a film.", "lab_check": "Against seven measured couplings of Zn, Ga and O in crystalline oxides and hydroxides, r²SCAN's median miss was 20%, which misses our bar of 15%, LAK's 20% and HSE06's 18%. r²SCAN's were 20 to 26% too small at three Ga, 43% at the one Zn, and up to 17% too large at three O. With semicore potentials, which we tried afterwards, its median miss was 18%. We found none at In or H, or in a film.", "series": "Quadrupole couplings: single H atoms in oxygen vacancies in amorphous In–Ga–Zn oxide (In:Ga:Zn = 3:2:1)", "cell": {"name": "cell 6, site 150", "atoms_with_no_defect": "In36 Ga24 Zn12 O102", "side_Å": 13.09, "film's_density_g/cm³": 6.15}, "charge": "−1", "hydrogen_is": "H on metal", "metals_about_the_vacant_site_in_the_perfect_film": "InGaZn", "atoms_within_4_Å_of_the_defect_or_described_below,_by_their_numbers_in_this_cell,_xyz_in_Å": "the vacant site: 0.01 0.17 0.45; H 173: 0.00 0.00 0.00; Ga 59: -0.67 1.01 -1.09; Zn 64: 1.65 -0.72 0.34; In 5: 0.77 1.64 1.91; O 94: 2.18 1.42 0.24; O 153: -1.75 -0.29 -1.89; O 86: 1.96 -0.14 2.17; O 106: -1.66 -2.00 0.70; O 128: 0.58 1.93 -2.05; O 115: -0.69 0.72 3.43; O 171: -2.85 0.94 1.49; O 124: 1.60 -2.70 0.59; O 162: -1.82 2.48 -0.85; Ga 44: -2.88 -0.90 1.48; O 141: 0.14 -2.57 -2.14; Ga 46: -1.63 -2.12 -2.08; In 11: -0.98 3.66 0.96; O 93: 3.54 -0.91 -0.44; In 19: -0.48 -3.36 1.80; Ga 47: -2.30 1.63 3.17; Zn 66: 1.87 -1.68 3.35; O 117: 0.04 -2.31 3.52; In 7: 2.45 2.89 -1.16; O 137: 1.96 -0.72 -3.39", "about_this_form": ["A wider search in r²SCAN has since found a lower form at this site and charge.", "Its H is bonded as at charge +1, and metals nearby trap the two further electrons. Except in Ga-rich films with no In, such forms nearly always lie over their site's form at +1 in HSE06, even with the Fermi level at the conduction edge."], "nuclei": [{"nucleus": "²H of atom 173", "is": "an H on metal", "neighbours_(and_how_many_O_each_metal_has)": "Ga at 1.63 Å (3 O), Zn at 1.83 Å (4 O); nearest O at 2.59 and 2.61 Å", "C_Q_MHz": {"r²SCAN": 0.074, "LAK": 0.077, "HSE06": 0.077}, "η": {"r²SCAN": 0.11, "LAK": 0.1, "HSE06": 0.12}}, {"nucleus": "¹⁷O of atom 86", "is": "the most changed O within 4 Å", "neighbours_(and_how_many_O_each_metal_has)": "Zn at 1.94 Å (4 O), Zn at 1.95 Å (4 O), In at 2.15 Å (4 O), In at 2.46 Å (6 O)", "from_the_defect_Å": 2.62, "in_the_perfect_film": "Zn at 2.06 Å (4 O), Zn at 2.12 Å (4 O), In at 2.13 Å (5 O), In at 2.28 Å (5 O), In at 2.51 Å (6 O)", "moved_from_there_Å": 0.48, "in_the_perfect_film_in_r²SCAN": {"C_Q_MHz": -1.28, "η": 0.93}, "C_Q_MHz": {"r²SCAN": 3.12, "LAK": 2.94, "HSE06": 3.28}, "η": {"r²SCAN": 0.22, "LAK": 0.24, "HSE06": 0.23}}, {"nucleus": "⁷¹Ga of atom 59", "is": "the nearest metal to an H on metal", "neighbours": "O at 1.83, 1.86 and 1.89 Å; H at 1.63 Å; nearest metal Zn at 3.22 Å", "from_the_defect_Å": 1.63, "in_the_perfect_film": "O at 1.82, 1.85, 1.86 and 1.88 Å; nearest metal Zn at 3.25 Å", "moved_from_there_Å": 0.19, "in_the_perfect_film_in_r²SCAN": {"C_Q_MHz": 15.1, "η": 0.95}, "C_Q_MHz": {"r²SCAN": 19.9, "LAK": 19.9, "HSE06": 20.3}, "η": {"r²SCAN": 0.61, "LAK": 0.6, "HSE06": 0.61}}, {"nucleus": "¹¹⁵In of atom 11", "is": "a metal with a share of the trapped electrons", "neighbours": "O at 2.18, 2.18, 2.18 and 2.31 Å; nearest metal In at 2.84 Å", "from_the_defect_Å": 3.67, "in_the_perfect_film": "O at 2.07, 2.10, 2.14, 2.21, 2.23 and 2.50 Å; nearest metal In at 3.14 Å", "moved_from_there_Å": 0.41, "s_electrons_gained_in_r²SCAN": 0.13, "in_the_perfect_film_in_r²SCAN": {"C_Q_MHz": -254, "η": 0.55}, "C_Q_MHz": {"r²SCAN": -252, "LAK": -268, "HSE06": -268}, "η": {"r²SCAN": 0.32, "LAK": 0.3, "HSE06": 0.32}}, {"nucleus": "¹¹⁵In of atom 5", "is": "a metal with a share of the trapped electrons", "neighbours": "O at 2.10, 2.15, 2.20 and 2.30 Å; nearest metal In at 2.84 Å", "from_the_defect_Å": 2.21, "in_the_perfect_film": "O at 2.06, 2.10, 2.13, 2.14 and 2.15 Å; nearest metal Zn at 3.05 Å", "moved_from_there_Å": 0.22, "s_electrons_gained_in_r²SCAN": 0.12, "in_the_perfect_film_in_r²SCAN": {"C_Q_MHz": 196, "η": 0.77}, "C_Q_MHz": {"r²SCAN": -303, "LAK": -318, "HSE06": -322}, "η": {"r²SCAN": 0.88, "LAK": 0.82, "HSE06": 0.87}}], "other_atoms_within_4_Å": {"columns": "the atom (and its neighbours), its distance from the defect in Å, C_Q in MHz in the perfect film in r²SCAN, the same here in r²SCAN, LAK and HSE06, and η here in r²SCAN", "rows": ["Zn 64 (4 O and 1 H, was 4 O) 1.83 29.8 -13.0 -13.2 -13.2 0.72", "O 94 (In3Zn, was In3) 2.51 5.51 3.12 2.81 3.33 0.21", "O 153 (InGa2) 2.59 5.60 5.51 5.08 5.80 0.55", "O 106 (In2Ga, was In2Ga2) 2.69 3.87 -3.70 -3.51 -3.83 0.65", "O 128 (In2Ga) 2.88 5.03 5.54 5.26 5.74 0.51", "O 115 (In2Ga2) 3.11 2.38 2.11 1.98 2.20 0.28", "O 171 (InGa2) 3.14 5.21 5.01 4.67 5.22 0.64", "O 124 (In3Zn) 3.19 3.32 2.53 2.34 2.73 0.50", "O 162 (In3Ga) 3.19 2.72 -3.08 -3.00 -3.17 0.94", "Ga 44 (4 O) 3.25 -21.2 19.5 19.5 20.2 0.98", "O 141 (InGa2) 3.35 4.90 5.23 4.87 5.46 0.51", "Ga 46 (4 O, was 5 O) 3.38 -24.1 22.1 22.3 22.8 0.77", "O 93 (In2GaZn, was InGaZn) 3.68 3.79 -2.84 -2.72 -2.96 0.81", "In 19 (6 O) 3.81 279 266 264 280 0.54", "Ga 47 (4 O) 3.86 -17.8 -12.2 -12.3 -12.7 0.92", "Zn 66 (4 O) 3.90 -21.5 19.9 20.2 20.3 0.44", "O 117 (InGaZn) 3.94 5.34 4.76 4.44 4.94 0.65", "In 7 (5 O) 3.96 -90 -288 -287 -305 0.39", "O 137 (InGa2) 3.98 5.04 4.68 4.30 4.92 0.14"]}, "run_times": ["r²SCAN ground state, with core levels and field gradients, in VASP, 2 runs (174 atoms): 452 to 574 s each on 16 vCPUs (AMD EPYC, Intel Xeon).", "LAK ground state, with core levels and field gradients, in VASP (174 atoms): 892 s on 16 vCPUs (AMD EPYC).", "HSE06 ground state, with core levels and field gradients, in VASP (174 atoms): 4,229 s on 16 vCPUs (AMD EPYC)."]}